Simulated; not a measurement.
{"film": "organosilicate glass (SiCOH) with CH₂ as a quarter of its bridges", "guest": "Zr", "method": "Plane-wave PAW DFT in our DFT code, at Γ, in fixed periodic cells with one added atom of the guest. Many starts were proposed by a learned potential, and r²SCAN found every structure here, with a cutoff of 330 eV, coarse grids and a held total spin. Energies are single points at those structures, with a free spin and the program's search for lower electronic states, in r²SCAN, r²SCAN+rVV10 and PBEsol at 570 eV, and in HSE06 and DD-PBE0 at 510 eV. (The cutoffs are smooth, and the program's warnings quote their upper ends, 10% higher.) Another method may prefer another site, spin or path than r²SCAN's. DD-PBE0 is PBE0 with 1/ε∞ of exact exchange, here 0.44. A full shell with a wide gap was tested for a magnetic state only in r²SCAN. There is no spin–orbit coupling, and no thermal or zero-point term. A cell's highest filled and lowest empty Kohn–Sham levels are given where they lie at the guest, shifted for its images, which can put them outside the gap.", "cells": "The film is modelled by 5 periodic cells, with no surface, which were chosen from 12 for a low energy and a wide gap. Each was built from chosen groups, with no dangling bond, by Wooten, Winer and Weaire's bond switching on our own rough springs, at a chosen 1.75 g/cm³, so its chemistry is assumed, and a deposited film has more defects. The learned potential PET-MAD-S 1.6 then relaxed each, with or without a brief anneal, and kept whichever of 50 or more local disturbances lowered it, and r²SCAN+rVV10 relaxed it to zero stress. This record uses 3 of them.", "check_against_measurements": "We found no measured energy of solution or charge level to check these against. Ten ions' bonds in silica, two silicate glasses and As₂Se₃ were a mean of 3.7% from those in X-ray absorption, and mostly too long, which missed our mark of 3%. The measured ions have compensating charges nearby, which these lack, and six are in a glass of another composition.", "known_errors": "Cells scatter by a median 0.14 eV, and in 10 trials another seed's first search moved the stablest energy by a mean of 0.15 eV (each about 6% of a typical one), and at worst by 0.65 eV. In cells four times as large, 9 energies at charge +1 moved by a mean of 0.02 eV (about 1%), 16 at +2 by 0.10 eV (2%), and 10 at higher charges by 0.25 eV (5%), and at worst by 0.53 eV. About a tenth of charged sites have a potential that is centred away from the guest, and can be further off. VASP's r²SCAN, at the same structures, differed from 21 energies of solution by a mean of 0.04 eV (1.5%). A search twice as hard found a site over 0.1 eV lower for 16 of 81 charges, and ended that much higher for 3. Real films have rarer and deeper sites, and other defects, than a few small cells do, and their density may differ.", "film_alone": {"atoms_in_a_cell": {"Si": 32, "C": 16, "O": 48, "H": 32}, "density_g_per_cm3": 1.85, "r²SCAN_permittivity_at_Γ_as_a_median_of_three_cells": {"static": 3.51, "optical": 2.25}, "gap_at_Γ_eV": {"r²SCAN": 5.6, "r²SCAN+rVV10": 5.43, "PBEsol": 5.04, "HSE06": 6.34, "DD-PBE0": 8.67}}, "definitions": "An energy of solution is that of moving one atom from its own crystal (hcp Zr, relaxed in each semilocal method on a dense mesh), or from the vacuum, to the lowest site found in a cell. Any electrons go to or from the middle of that method's gap. A real contact sets another Fermi level, and each eV higher adds the charge × 1 eV, so a negative energy needn't mean that the metal dissolves. A charge is the whole cell's, and needn't be the guest's oxidation state. Its images are corrected by Kumagai and Oba's scheme. Charges from 0 to +3 were tried. A learned potential relaxed over 100 starts in a cell, in its voids and its bonds, and at each charge r²SCAN relaxed the lowest few and some others. The guest replaces no atom, so a slow reaction with the film could end lower. A charge has values only if r²SCAN leaves no loose electron, hole or spin in the film in at least half of the cells, though the film's own bonds may take up or give a pair of electrons. A level under 0 or over the gap lies in a band. Two of the film's atoms count as bonded up to 0.33 Å over their covalent radii's sum, unless both are Si, Ge, B or P and they share two or more N, O or C neighbours. A bond is listed as broken or made only if their distance also changes by over 0.5 Å, and a metal's contacts with metals, Si or Ge aren't listed.", "stablest_charge_at_mid-gap": {"r²SCAN": "0", "r²SCAN+rVV10": "0", "PBEsol": "0", "HSE06": "0", "DD-PBE0": "+1"}, "its_mean_energy_of_solution_eV": {"from_its_crystal": {"r²SCAN": 1.63, "r²SCAN+rVV10": 1.53, "PBEsol": 1.94}, "from_the_free_atom": {"r²SCAN": -4.04, "r²SCAN+rVV10": -4.43, "PBEsol": -4.85, "HSE06": -3.81, "DD-PBE0": -3.84}}, "references'_moments_μB": {"the_free_atom": 4.0}, "mean_charge_levels_over_the_valence_edge_eV": {"r²SCAN": {"+3/+2": 0.21, "+2/+1": 1.78, "+1/0": 2.36}, "r²SCAN+rVV10": {"+3/+2": 0.21, "+2/+1": 1.8, "+1/0": 2.34}, "PBEsol": {"+3/+2": -0.01, "+2/+1": 1.87, "+1/0": 1.96}, "HSE06": {"+3/+2": 0.96, "+2/+1": 2.33, "+1/0": 3.03}, "DD-PBE0": {"+3/+2": 2.44, "+2/+1": 3.55, "+1/0": 4.49}}, "methods_agree_on": {"the_stablest_charge": false, "the_sign_from_its_crystal": true, "the_sign_from_the_free_atom": true}, "by_charge": {"0": {"mean_from_its_crystal_eV": {"r²SCAN": 1.63, "r²SCAN+rVV10": 1.53, "PBEsol": 1.94}, "mean_from_the_free_atom_eV": {"r²SCAN": -4.04, "r²SCAN+rVV10": -4.43, "PBEsol": -4.85, "HSE06": -3.81, "DD-PBE0": -3.68}, "r²SCAN_lowest_sites": {"cell 1": {"from_its_crystal_eV": 1.75, "film's_bonds_changed": {"broken": {"C–H": 2}}, "neighbours_Å": "H 1.83, H 1.84, C 2.36, C 2.37, O 2.47, O 2.56, O 2.72, O 2.89", "guest's_Bader_charge_e": 2.24, "cell's_moment_μB": 0, "highest_filled_level": {"over_the_film's_valence_edge_eV": 1.1, "share_on_the_guest": 0.08}, "lowest_empty_level": {"over_the_film's_valence_edge_eV": 4.57, "share_on_the_guest": 0.59}, "atoms_within_3.6_Å_of_the_guest_xyz": "H 1.26 0.99 0.88; H 1.36 -1.21 0.24; C -0.33 -0.34 -2.31; C -0.61 -0.31 2.26; O -2.44 0.10 0.32; O 0.26 2.37 -0.94; H -0.21 0.66 2.58; O 2.22 0.73 -1.39; H -0.02 0.63 -2.73; O -0.80 -2.78 0.17; Si -2.37 -0.21 1.97; Si 1.89 2.29 -1.06; H 3.22 0.08 1.00; Si -2.05 -0.73 -2.74; Si 0.72 -1.63 -3.11"}, "cell 2": {"from_its_crystal_eV": 1.6, "film's_bonds_changed": {"broken": {"Si–O": 1, "C–H": 1}}, "neighbours_Å": "H 1.86, O 1.93, C 2.27, O 2.28, O 2.59, Si 2.63", "guest's_Bader_charge_e": 2.23, "cell's_moment_μB": 0, "highest_filled_level": {"over_the_film's_valence_edge_eV": 1.39, "share_on_the_guest": 0.19}, "lowest_empty_level": {"over_the_film's_valence_edge_eV": 4.53, "share_on_the_guest": 0.43}, "atoms_within_3.6_Å_of_the_guest_xyz": "H -1.20 -1.00 1.01; O 1.26 0.39 1.40; C 1.62 -0.98 -1.25; O -0.88 1.30 -1.65; O -0.91 -1.50 -1.90; Si -0.41 2.55 -0.48; H 2.06 -0.14 -1.81; Si 0.61 -1.98 -2.39; Si 2.46 1.39 1.86; Si 2.98 -1.89 -0.46; Si -2.53 -1.52 -2.02; O 0.85 3.25 -1.26"}, "cell 3": {"from_its_crystal_eV": 1.54, "film's_bonds_changed": {"broken": {"Si–O": 1, "C–H": 2}, "made": {"Si–H": 1}}, "neighbours_Å": "H 1.85, O 2.03, H 2.16, C 2.27, O 2.35, O 2.40, C 2.46", "guest's_Bader_charge_e": 2.34, "cell's_moment_μB": 0, "highest_filled_level": {"over_the_film's_valence_edge_eV": 1.17, "share_on_the_guest": 0.08}, "lowest_empty_level": {"over_the_film's_valence_edge_eV": 4.9, "share_on_the_guest": 0.53}, "atoms_within_3.6_Å_of_the_guest_xyz": "H -1.29 1.13 -0.69; O 1.19 0.22 1.63; H 1.87 -1.04 -0.26; C -1.20 -1.91 0.25; O -0.12 -1.15 -2.04; O -1.09 1.10 1.84; C 1.53 1.34 -1.39; H -2.09 -1.28 0.44; H 1.66 2.16 -0.68; Si 2.65 -0.04 -1.14; Si 0.32 0.95 2.74; Si -1.23 -2.36 -1.51; Si 1.00 -1.00 -3.26"}}}, "+1": {"mean_from_its_crystal_eV": {"r²SCAN": 2.07, "r²SCAN+rVV10": 1.91, "PBEsol": 2.5}, "mean_from_the_free_atom_eV": {"r²SCAN": -3.6, "r²SCAN+rVV10": -4.05, "PBEsol": -4.29, "HSE06": -3.67, "DD-PBE0": -3.84}, "r²SCAN_lowest_sites": {"cell 1": {"from_its_crystal_eV": 2.05, "charge_correction_in_that_eV": 0.44, "film's_bonds_changed": {"broken": {"C–H": 1}}, "neighbours_Å": "H 1.85, O 2.21, O 2.22, C 2.23, O 2.91", "guest's_Bader_charge_e": 1.95, "cell's_moment_μB": 1.0, "guest's_Hirshfeld_moment_μB": 0.8, "highest_filled_level": {"over_the_film's_valence_edge_eV": 2.01, "share_on_the_guest": 0.68}, "lowest_empty_level": {"over_the_film's_valence_edge_eV": 3.31, "share_on_the_guest": 0.65}, "atoms_within_3.6_Å_of_the_guest_xyz": "H -1.23 -1.06 -0.89; O -0.92 1.45 1.39; O 0.61 -1.57 1.45; C 1.12 1.42 -1.31; H 1.99 0.79 -1.56; H 1.36 -1.88 -1.50; O 1.57 1.22 2.13; Si 0.09 1.46 2.77; Si 0.22 1.58 -2.89; Si 1.75 -2.68 0.81; C 1.37 -2.86 -1.00; O -0.34 0.11 -3.35; Si 0.05 -1.51 3.04; O -0.32 0.02 3.41; Si -2.58 1.74 1.55; Si 1.87 2.89 -0.49; O -3.15 1.57 0.04; H 0.38 -3.31 -1.15"}, "cell 2": {"from_its_crystal_eV": 2.27, "charge_correction_in_that_eV": 0.49, "film's_bonds_changed": {"broken": {"C–H": 2}, "made": {"H–H": 1}}, "neighbours_Å": "H 2.10, C 2.21, C 2.26, O 2.34, O 2.40", "guest's_Bader_charge_e": 1.99, "cell's_moment_μB": 1.0, "guest's_Hirshfeld_moment_μB": 0.75, "highest_filled_level": {"over_the_film's_valence_edge_eV": 1.26, "share_on_the_guest": 0.57}, "lowest_empty_level": {"over_the_film's_valence_edge_eV": 2.78, "share_on_the_guest": 0.62}, "atoms_within_3.6_Å_of_the_guest_xyz": "H 1.29 0.54 1.56; H 1.73 0.77 0.94; C -1.09 1.78 -0.73; C -0.42 -2.15 -0.53; O -1.74 0.53 1.48; O 1.91 -0.97 -1.09; H -0.26 2.50 -0.74; H -0.35 -2.58 0.49; H -0.17 -0.15 -2.80; Si 1.15 -2.47 -1.35; Si -2.22 1.99 0.69; O -0.11 0.09 3.41; Si -1.77 1.76 -2.46; Si -1.70 0.24 3.11; C -0.93 0.35 -3.42"}, "cell 3": {"from_its_crystal_eV": 1.9, "charge_correction_in_that_eV": 0.45, "film's_bonds_changed": {"broken": {"C–H": 1}}, "neighbours_Å": "H 1.85, O 2.20, O 2.25, C 2.40, O 2.46, O 2.85", "guest's_Bader_charge_e": 1.92, "cell's_moment_μB": 1.0, "guest's_Hirshfeld_moment_μB": 0.82, "highest_filled_level": {"over_the_film's_valence_edge_eV": 2.05, "share_on_the_guest": 0.69}, "lowest_empty_level": {"over_the_film's_valence_edge_eV": 3.43, "share_on_the_guest": 0.68}, "atoms_within_3.6_Å_of_the_guest_xyz": "H 0.00 1.79 0.48; O 0.04 0.84 -2.03; O -0.46 -0.17 2.20; C 2.27 0.23 -0.74; O 1.57 -1.29 1.38; O -0.22 -2.47 -1.40; H 2.62 1.16 -0.29; Si 1.66 0.37 -2.43; Si 2.74 -1.28 0.09; Si 0.98 -0.75 2.82; O -2.85 -0.15 1.31; O -2.32 1.73 -1.43; Si -2.01 0.27 2.63; Si -1.06 2.03 -2.42; H 0.11 -3.15 1.22; O 1.41 -1.12 -3.06"}}}, "+2": {"mean_from_its_crystal_eV": {"r²SCAN": 3.09, "r²SCAN+rVV10": 2.82, "PBEsol": 3.14}, "mean_from_the_free_atom_eV": {"r²SCAN": -2.58, "r²SCAN+rVV10": -3.13, "PBEsol": -3.64, "HSE06": -2.83, "DD-PBE0": -3.06}, "r²SCAN_lowest_sites": {"cell 1": {"from_its_crystal_eV": 3.03, "charge_correction_in_that_eV": 1.79, "film's_bonds_changed": {"broken": {"C–H": 1}}, "neighbours_Å": "H 1.81, O 2.10, O 2.23, O 2.24, C 2.27, O 2.49, O 2.72", "guest's_Bader_charge_e": 2.38, "cell's_moment_μB": 0, "lowest_empty_level": {"over_the_film's_valence_edge_eV": 1.73, "share_on_the_guest": 0.63}, "atoms_within_3.6_Å_of_the_guest_xyz": "H 1.03 0.12 1.48; O 0.12 -2.03 -0.52; O -1.19 1.24 1.42; O -0.24 1.54 -1.61; C 2.11 -0.20 -0.82; O -2.13 -1.03 -0.75; O -1.26 -1.23 2.08; H 2.76 -0.15 0.06; Si 1.80 -1.98 -1.13; Si -1.40 -2.49 -1.08; Si -2.18 0.13 2.19; O -0.33 -0.54 -3.16; Si 0.40 3.11 -1.16; Si 0.09 1.01 -3.20; O -0.33 3.36 0.28; Si -0.65 2.82 1.78; Si 2.64 1.19 -1.93; Si -3.57 -0.25 -0.33"}, "cell 2": {"from_its_crystal_eV": 3.56, "charge_correction_in_that_eV": 1.86, "film's_bonds_changed": {"broken": {"Si–O": 1, "C–H": 1}, "made": {"Si–H": 1}}, "neighbours_Å": "O 1.92, C 2.17, O 2.27, O 2.36, O 2.44, O 2.48", "guest's_Bader_charge_e": 2.49, "cell's_moment_μB": 0, "lowest_empty_level": {"over_the_film's_valence_edge_eV": 1.26, "share_on_the_guest": 0.66}, "atoms_within_3.6_Å_of_the_guest_xyz": "O 0.49 0.53 -1.77; C -1.88 -0.85 -0.67; O 1.98 -0.94 -0.62; O -0.34 2.31 0.30; O 0.67 -2.05 1.14; O 1.62 1.20 1.45; H -2.12 -1.78 -0.15; H -1.65 -0.35 2.24; Si 2.00 -0.06 -2.03; H -1.74 1.41 2.03; C -2.30 0.48 1.93; Si 2.26 -1.95 0.64; Si -3.03 0.39 0.19; Si 0.81 2.70 1.51; Si -1.60 2.94 -0.71; O -2.80 1.94 -0.36; Si -2.19 -1.00 -2.51"}, "cell 3": {"from_its_crystal_eV": 2.68, "charge_correction_in_that_eV": 1.75, "film's_bonds_changed": {"broken": {"C–H": 1}}, "neighbours_Å": "H 1.79, C 2.21, O 2.23, O 2.25, O 2.31, O 2.39, O 2.67", "guest's_Bader_charge_e": 2.38, "cell's_moment_μB": 0, "lowest_empty_level": {"over_the_film's_valence_edge_eV": 1.61, "share_on_the_guest": 0.68}, "atoms_within_3.6_Å_of_the_guest_xyz": "H 0.79 1.12 1.16; C -1.41 0.19 1.70; O 0.98 -1.16 1.64; O -0.32 0.33 -2.20; O 1.37 1.56 -1.01; O 0.96 -1.92 -1.05; O -1.40 -2.24 -0.40; H -1.34 1.25 1.98; Si -0.33 -0.86 2.73; Si 1.17 1.04 -2.60; O 2.98 -0.86 -0.01; Si -0.08 -3.16 -0.71; O -2.68 1.07 -1.51; Si 2.66 -1.11 1.57; Si 2.57 -1.58 -1.43; Si -1.90 0.45 -2.79; Si 1.83 2.90 -0.10; O 0.42 3.48 0.44"}}}, "+3": {"mean_from_its_crystal_eV": {"r²SCAN": 5.68, "r²SCAN+rVV10": 5.33, "PBEsol": 5.67}, "mean_from_the_free_atom_eV": {"r²SCAN": 0.01, "r²SCAN+rVV10": -0.62, "PBEsol": -1.12, "HSE06": -0.62, "DD-PBE0": -1.16}, "r²SCAN_lowest_sites": {"cell 1": {"from_its_crystal_eV": 5.46, "charge_correction_in_that_eV": 4.06, "film's_bonds_changed": "none", "neighbours_Å": "O 2.21, O 2.25, O 2.29, O 2.30, O 2.43, O 2.51, O 2.55", "guest's_Bader_charge_e": 2.25, "cell's_moment_μB": 1.0, "guest's_Hirshfeld_moment_μB": 0.82, "highest_filled_level": {"over_the_film's_valence_edge_eV": -0.97, "share_on_the_guest": 0.75}, "lowest_empty_level": {"over_the_film's_valence_edge_eV": -0.13, "share_on_the_guest": 0.73}, "atoms_within_3.6_Å_of_the_guest_xyz": "O 0.45 0.64 2.06; O 1.33 0.21 -1.81; O -1.46 1.62 -0.68; O 0.83 2.13 0.24; O -1.81 -0.10 1.62; O 2.41 -0.66 0.23; O -0.52 -2.29 -1.01; Si -0.29 2.83 -0.79; Si 2.59 -0.88 -1.41; Si 1.24 2.13 1.87; Si -0.89 0.20 2.98; O -3.38 -0.05 -0.36; Si -3.18 -0.91 1.02; O 0.34 2.66 -2.25; O 1.99 -2.34 -1.76; Si 1.42 1.59 -2.87; Si 0.50 -2.73 -2.26"}, "cell 2": {"from_its_crystal_eV": 6.44, "charge_correction_in_that_eV": 4.01, "film's_bonds_changed": "none", "neighbours_Å": "O 2.19, O 2.23, O 2.33, O 2.34, O 2.37, H 2.41, H 2.58", "guest's_Bader_charge_e": 2.2, "cell's_moment_μB": 1.0, "guest's_Hirshfeld_moment_μB": 0.77, "highest_filled_level": {"over_the_film's_valence_edge_eV": -1.42, "share_on_the_guest": 0.68}, "lowest_empty_level": {"over_the_film's_valence_edge_eV": -0.41, "share_on_the_guest": 0.69}, "atoms_within_3.6_Å_of_the_guest_xyz": "O 0.11 0.00 -2.19; O 1.56 1.18 1.06; O 1.97 -0.82 -0.94; O 0.68 -2.10 0.76; O -0.31 2.34 -0.11; H -1.56 -1.73 -0.61; H -1.73 -0.47 1.86; H -1.67 1.32 1.62; C -2.19 -1.06 -1.24; C -2.26 0.41 1.47; Si 2.26 -1.93 0.24; Si 1.77 -0.16 -2.44; Si 0.83 2.76 1.08; Si -3.08 0.36 -0.26; Si -1.36 -0.65 -2.84; O -2.74 1.86 -0.83; O 3.00 -1.10 1.37; Si -1.56 2.92 -1.13; Si 3.03 0.47 1.75; H -1.87 -2.45 1.81"}, "cell 3": {"from_its_crystal_eV": 5.13, "charge_correction_in_that_eV": 3.83, "film's_bonds_changed": "none", "neighbours_Å": "O 2.14, O 2.21, O 2.26, O 2.27, H 2.29, O 2.40, O 2.87", "guest's_Bader_charge_e": 2.23, "cell's_moment_μB": 1.0, "guest's_Hirshfeld_moment_μB": 0.79, "highest_filled_level": {"over_the_film's_valence_edge_eV": -1.04, "share_on_the_guest": 0.71}, "lowest_empty_level": {"over_the_film's_valence_edge_eV": 0.26, "share_on_the_guest": 0.69}, "atoms_within_3.6_Å_of_the_guest_xyz": "O -0.01 0.43 -2.09; O 1.22 -0.55 1.76; O 1.26 -1.71 -0.77; O -1.11 -1.97 -0.18; H -1.01 1.45 1.46; O 1.48 1.77 -0.68; C -1.26 0.70 2.24; O -2.21 1.34 -1.24; Si 0.23 -2.96 -0.43; Si 0.00 -0.50 2.96; Si 1.47 1.27 -2.31; Si -1.60 0.72 -2.62; Si 2.89 -1.36 -1.17; O -3.22 -0.87 0.74; O 3.38 -0.68 0.24; Si 2.93 -0.82 1.78"}}}}, "doubts": ["Some of these results are doubtful; see the notes after them."], "notes_on_the_results": {"doubts": ["No lower charge than the stablest was tried."]}, "run_times": ["the guest's starting places, by geometry alone, 3 runs: 13 to 15 s each on 4 vCPUs (AMD EPYC 9755).", "relaxations with a learned potential, and not DFT, 24 runs (129 atoms): 5 to 36 s each on one shared H100.", "relaxations at each charge, in r²SCAN at the searches' cutoff, in our DFT code, 3 runs (129 atoms): 159 to 199 s each on one H100.", "single points in r²SCAN, then r²SCAN+rVV10, then PBEsol, with the search for lower states, in our DFT code, 15 runs (128 to 129 atoms): 62 to 306 s each on 8 vCPUs (AMD EPYC, AMD EPYC 9755).", "single points in HSE06, then DD-PBE0, with the search for lower states, in our DFT code, 3 runs (128 atoms): 14 to 16 s each on one H200.", "relaxations at each charge, in r²SCAN at the searches' cutoff, in our DFT code (129 atoms): 827 s on 4 vCPUs (AMD EPYC 9755).", "single points in HSE06, then DD-PBE0, with the search for lower states, in our DFT code, 12 runs (129 atoms): 28 to 47 s each on one H100.", "relaxations of the film with the guest taken out, in r²SCAN at the searches' cutoff, in our DFT code, 3 runs (128 atoms): 455 to 619 s each on 4 vCPUs (AMD EPYC 9755).", "single points in r²SCAN, with the search for lower states, in our DFT code, 2 runs (128 atoms): 53 to 106 s each on 8 vCPUs (AMD EPYC 9755).", "the free atom in r²SCAN, in our DFT code (1 atoms): 1,480 s on 8 vCPUs (AMD EPYC 9755).", "the free atom in r²SCAN+rVV10, in our DFT code (1 atoms): 1,393 s on 8 vCPUs (AMD EPYC 9755).", "the free atom in PBEsol, in our DFT code (1 atoms): 1,204 s on 8 vCPUs (AMD EPYC 9755).", "the free atom in HSE06, in our DFT code (1 atoms): 2,988 s on 8 vCPUs (AMD EPYC 9755).", "the free atom in DD-PBE0, in our DFT code (1 atoms): 1,963 s on 8 vCPUs (AMD EPYC 9755).", "the guest's own crystal, relaxed in r²SCAN, in our DFT code (2 atoms): 22 s on 8 vCPUs (AMD EPYC 9755).", "the guest's own crystal, relaxed in r²SCAN+rVV10, in our DFT code (2 atoms): 23 s on 8 vCPUs (AMD EPYC 9755).", "the guest's own crystal, relaxed in PBEsol, in our DFT code (2 atoms): 19 s on 8 vCPUs (AMD EPYC 9755)."]}